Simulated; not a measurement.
{"formula": "K2CrO4", "space_group": "Pnma", "property": "relaxed structure and ground state", "method": {"name": "PBE+D3", "program": "dft", "in_general": "The crystal is relaxed with density functional theory in a plane-wave PAW code, using PBE+D3, with spin. That is PBE, a GGA functional, with the D3(BJ) correction for dispersion forces. DFT starts from a learned potential's guess (PET-MAD or PET-OMat) where that lies near the starting structure, and from the starting structure too where the guess goes far. A few collinear magnetic orders are tried wherever a moment survives, and the relaxation keeps the starting symmetry unless such an order lowers it. All this is at 0 K, for perfectly ordered crystals, without zero-point energy, spin–orbit coupling or a Hubbard U."}, "values": {"volume_Å3_per_atom": 16.79, "density_g_per_cm3": 2.74, "formation_energy_eV_per_atom": -2.084, "band_gap_eV": 2.97, "least_direct_gap_eV": 2.97, "magnetic_order": "none"}, "structure": {"cell": {"a": 7.657, "b": 5.905, "c": 10.4}, "sites": [["K", "4c", 0.0109, 0.25, 0.1982], ["K", "4c", 0.3356, 0.25, 0.9166], ["Cr", "4c", 0.2717, 0.25, 0.5789], ["O", "4c", 0.1972, 0.25, 0.4291], ["O", "4c", 0.4868, 0.25, 0.5797], ["O", "8d", 0.1976, 0.0216, 0.653]], "relaxed_in": "PBE+D3", "starting_structure": "a measured one from the Crystallography Open Database", "before_relaxation": {"space_group": "Pnma", "cell": {"a": 7.663, "b": 5.922, "c": 10.388}, "sites": [["K", "4c", 0.0111, 0.25, 0.1998], ["K", "4c", 0.3346, 0.25, 0.9145], ["Cr", "4c", 0.271, 0.25, 0.5794], ["O", "4c", 0.1976, 0.25, 0.43], ["O", "4c", 0.4845, 0.25, 0.58], ["O", "8d", 0.1978, 0.0233, 0.6529]]}}, "measured": ["Measured at an unlisted temperature: a = 7.663 Å, b = 5.922 Å and c = 10.388 Å (McGinnety, Acta Crystallographica B, 1972; COD 9007570). The relaxed volume is 0.2% smaller. In the measured cell, the relaxed fractional coordinates put every atom within 0.03 Å of its measured place."], "notes_on_the_results": {"notes": ["Relaxed K₂CrO₄: space group Pnma, 28 atoms in the primitive cell, 16.79 Å³ per atom, 2.74 g/cm³", "Neighbours: K1 has 9 O at 2.74 to 3.20 Å. K2 has 10 O at 2.67 to 3.23 Å [1 more O at 3.69 Å]. Cr has 4 O (3 at 1.65 and 1 at 1.66 Å) [CrO₄ tetrahedron]. O1 has 1 Cr at 1.66 Å and 5 K at 2.74 to 3.20 Å. O2 has 1 Cr at 1.65 Å and 4 K (1 at 2.67, 1 at 2.90 and 2 at 3.20 Å). O3 has 1 Cr at 1.65 Å and 5 K at 2.74 to 3.23 Å. The shortest K–Cr distance is 3.34 Å and K–K 3.84 Å.", "Formation energy: −2.084 eV per atom, from bcc K (space group Im-3m), antiferromagnetic bcc Cr (space group Im-3m) and O₂ molecules.", "Magnetism: no moments survive from a start with parallel spins.", "Band gap (PBE+D3): 2.97 eV, direct, at Γ."]}, "run_times": {"this_calculation": ["The learned potential PET-OMat, first guess at the structure, which DFT may not use (28 atoms): 11 s on 4 vCPUs (AMD EPYC).", "PBE+D3 single point, 2 runs (28 atoms): 23 s (80 k-points) and 27 s (24 k-points, spin-polarised) on 4 vCPUs.", "PBE+D3 relaxation (28 atoms, 24 k-points, 6 steps): 42 s on 4 vCPUs (AMD EPYC).", "PBE+D3 single point with band energies (28 atoms, 24 k-points, bands at 57 k-points): 16 s on 16 vCPUs (Intel Xeon).", "PBE+D3 single point with band energies (28 atoms, 24 k-points, bands at 15 k-points): 14 s on 4 vCPUs (AMD EPYC).", "s-dftd3, D3 dispersion energies at several volumes (28 atoms): 1 s on 4 vCPUs (Intel Xeon).", "Together these used 12 vCPU-minutes."]}}